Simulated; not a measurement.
{"formula": "MgTaF6", "space_group": "P-1", "property": "band gap", "method": {"name": "HSE06, without phonons or spin–orbit coupling", "program": "dft", "known_error": "In our one test on a magnet of a 4d or 5d metal HSE06's gap was about 2 eV wider than the measured one, and in 44 magnetic insulators of 3d metals it missed by 0.7 eV on average."}, "notes": ["The least direct gap is taken within one spin.", "Spin–orbit coupling, which is left out, may change this gap.", "An atomic sphere holds only a third to three quarters of a 4d or 5d ion's spin.", "Coordinates of k are in the reciprocal axes of the conventional cell.", "The remaining notes are on the crystal's structure and ground state.", "The magnetic orders were compared without spin–orbit coupling, which is strong on Ta, and can change which is lowest.", "r²SCAN can choose the wrong magnetic order, or give one to a crystal that really has none."], "caution": "The crystal's structure or ground state is in some doubt; see the notes after the results.", "values": {"band_gap_eV": 2.32, "gap_type": "indirect", "valence_top_at": "zone-boundary point k = (0, 0, 0.5)", "conduction_bottom_at": "Γ", "least_direct_gap_eV": 2.39, "least_direct_gap_at": "zone-boundary point k = (0, 0, 0.5)", "band_gap_with_spin_orbit_eV": null, "sizes_of_the_largest_moments_within_atomic_spheres_μB": {"Ta": 0.41}}, "structure": {"cell": {"a": 5.106, "b": 5.22, "c": 5.328, "alpha": 65.07, "beta": 66.1, "gamma": 64.24}, "sites": [["Mg", "1a", 0, 0, 0], ["Ta", "1h", 0.5, 0.5, 0.5], ["F", "2i", 0.1674, 0.3322, 0.7555], ["F", "2i", 0.257, 0.8575, 0.2579], ["F", "2i", 0.3267, 0.7474, 0.7621]], "relaxed_in": "r²SCAN", "starting_structure": "a calculated one from the Alexandria database"}, "ground_state": {"method": "r²SCAN", "program": "dft", "energy_above_hull_meV_per_atom": 72, "band_gap_eV": 1.01, "band_gap_with_spin_orbit_eV": 0.94, "magnetic_order": "ferromagnetic", "kind_of_order_is_decided_in_this_method": false}, "notes_on_the_results": {"notes": ["Both edges belong to the majority spin.", "HSE06 with spin–orbit coupling isn't set up here for magnets. The change that the coupling makes in r²SCAN would leave a gap of 2.25 eV, but what it does to this partly filled shell there needn't hold in HSE06.", "The remaining notes are on the crystal's structure and ground state.", "The magnetic order is undecided, since the lowest states are too close to rank with confidence.", "The gap depends on the order: in r²SCAN and on the same k-points, another state, with opposed spins and no net moment, has a gap that is 0.09 eV wider."]}, "run_times": {"this_property": ["HSE06 single point with band energies (8 atoms, 4×4×4 k-mesh, bands at 1 k-point, spin-polarised): 21 s on 16 vCPUs (AMD EPYC)."]}}